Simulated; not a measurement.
{"formula": "Mg7Zn2Al2", "space_group": "C2/m", "property": "Bader charges", "method": {"name": "r²SCAN, with Bader's analysis of the density", "program": "our DFT code", "known_error": "In our tests on over 100 crystals, our DFT code's and VASP's mean charges of an element differed by 0.01 e in the median, and by about 0.3 e at most, in perchlorates, where our DFT code's match a calculation with all the electrons."}, "notes": ["Sites are numbered by element in the order of the structure's list, and are given only where an element's atoms differ by 0.05 e or more.", "A Bader charge is not an oxidation state: in a salt it's usually smaller, and in an alloy it also counts how the atoms share the space.", "Our own script averages the atoms' charges, and gives any maximum of the density on a bond between two like atoms of a non-metal or metalloid to those atoms.", "Electrons between the atoms, as in an electride, count as an atom's unless the density has a maximum there."], "values": {"mean_charges_e": {"Mg": 1.29, "Zn": -2.99, "Al": -1.53}, "charges_of_unlike_sites_e": {"Mg1": 0.96, "Mg2": 1.32, "Mg3": 1.36}, "mean_basin_volumes_Å3": {"Mg": 9.2, "Zn": 42.0, "Al": 33.7}}, "structure": {"cell": {"a": 7.378, "b": 8.287, "c": 7.412, "beta": 107.46}, "sites": [["Mg", "2a", 0, 0, 0], ["Mg", "4i", 0.1476, 0, 0.4173], ["Mg", "8j", 0.2068, 0.3148, 0.1811], ["Zn", "4i", 0.382, 0, 0.1829], ["Al", "4h", 0, 0.3197, 0.5]], "relaxed_in": "r²SCAN", "starting_structure": "a calculated one from the Alexandria database"}, "ground_state": {"method": "r²SCAN", "program": "our DFT code", "energy_above_hull_meV_per_atom": 53, "magnetic_order": "none"}, "run_times": {"this_property": ["Our DFT code, r²SCAN single point with Bader charges (11 atoms, 384 k-points): 13 s on 16 vCPUs (AMD EPYC)."]}}